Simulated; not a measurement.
{"material": "amorphous As₂₄Sb₂₁Ge₉Se₄₆", "family": "infrared chalcogenide glasses", "design": {"base": "Se", "second": "As", "second_percent": 24, "third": "Ge", "third_percent": 9, "fourth": "Sb", "fourth_percent": 21}, "nominal_atomic_percent": {"As": 24.0, "Ge": 9.0, "Sb": 21.0, "Se": 46.0}, "method": "One cell of this glass, which learned potentials quenched from the melt and DFT then relaxed. One cell's values scatter about the glass's. The melts were cooled under a load, which was chosen to bring six trial glasses near their measured densities. So fast a quench leaves more disorder than a real glass has, and the composition may really crystallise or unmix. VASP then calculated the cells in r²SCAN+rVV10 at one k-point, without spin. A cell counts as relaxed if no force is over 0.15 eV/Å. A learned potential proposes how the ions follow a strain or a field, and directions in which it slides are pinned. That can leave one cell's modulus a fifth too high. The moduli are Voigt's averages, an upper bound. Neighbours are counted within 0.4 Å of the sum of their covalent radii but not across four-membered rings, and their means are over the atoms. The mean bond length averages each kind of bond's median. The formation energy is from the elements' crystals and molecules, whose runs had their own cutoff and k-meshes, with no correction. The electrons' responses are plain r²SCAN's. The spectrum is of independent electrons on a finer mesh, with the empty bands raised by HSE06's shift. Tauc's line is fitted where α is 100,000 to 400,000 per cm. The index is at 1550 nm, from that spectrum alone. The index leaves out the defects' absorption, below the Tauc gap or under 0.25 eV in r²SCAN. A nearly gapless cell's index can be a fifth from the others'.", "check_against_measurements": {"summary": "Against measurements on chalcogenide films and glasses, this method's mean error, and its root-mean-square error in a change, were: density 3% low and 4% (32 cases, and 1 with no value); Young's modulus 14% low and 20% (32 cases); index 7% high and 11% (18 cases); dielectric constant κ 4% high and 24% (8 cases, and 2 with no value); Tauc gap 22% low and 29% (27 cases). Over amorphous materials of all sorts, they were 1% high and 2% for 50 bond lengths, and 1% high and 13% for 53 coordination numbers. Between like materials the Tauc gap did no better than predicting no change. There were too few cases to judge dielectric constant κ. No formation energy or thermal conductivity was compared.", "properties": {"density": {"bar": "met", "least_change_taken_as_resolved": "10%"}, "Young's modulus": {"bar": "missed, with an error in a change of 20%, against a bar of 13% and 44% for predicting no change", "least_change_taken_as_resolved": "22%"}, "refractive index": {"bar": "missed, with an error in a change of 11%, against a bar of 3.5% and 22% for predicting no change", "least_change_taken_as_resolved": "13%"}, "mean bond length": {"bar": "missed, with an error in a change of 2.7% among films, against a bar of 2% and 22% for predicting no change", "least_change_taken_as_resolved": "4%"}, "mean coordination number": {"bar": "missed, with an error in a change of 13% (15% among films), against a bar of 10% and 69% for predicting no change", "least_change_taken_as_resolved": "17%"}}, "failed": {"Tauc gap, between like materials": "an error in a change of 29%, against a bar of 9% and 24% for predicting no change"}}, "atoms_in_the_cell": {"As": 23, "Ge": 9, "Sb": 21, "Se": 45}, "density_g_per_cm3": 4.769, "youngs_modulus_gpa": 17.954, "mean_coordination": 2.633, "mean_bond_length_angstrom": 2.538, "formation_energy_ev_per_atom": -0.072, "static_dielectric_constant": 15.994, "refractive_index": 3.331, "tauc_gap_ev": 1.072, "bulk_modulus_gpa": 15.043, "shear_modulus_gpa": 6.899, "electronic_dielectric_constant": 10.02, "hse06_gap_between_levels_at_gamma_ev": 0.937, "failures": [], "structure_from_the_learned_potential": {"cubic_cell_side_angstrom": 14.175, "positions_angstrom": {"As": [[3.017, 2.642, 6.108], [2.25, 7.738, 8.549], [8.737, 6.716, 4.462], [8.271, 7.442, 9.921], [6.66, 6.836, 3.137], [1.079, 8.653, 1.871], [13.443, 10.263, 2.452], [9.303, 12.911, 13.796], [6.63, 11.798, 5.448], [2.992, 10.435, 11.699], [9.17, 1.301, 1.79], [12.529, 10.897, 0.21], [11.134, 4.582, 1.667], [7.21, 5.964, 13.75], [10.513, 12.216, 11.789], [7.584, 4.925, 1.827], [13.16, 3.278, 2.127], [11.866, 6.471, 3.068], [7.494, 11.224, 13.937], [10.396, 11.497, 1.334], [1.787, 1.417, 7.853], [11.018, 4.527, 8.473], [3.347, 8.602, 4.96]], "Ge": [[3.844, 1.395, 13.931], [10.732, 7.97, 6.986], [5.061, 9.676, 10.626], [11.462, 8.714, 0.044], [8.588, 5.352, 8.651], [1.631, 8.605, 10.779], [9.359, 0.671, 8.683], [13.733, 6.761, 1.497], [7.557, 5.761, 6.403]], "Sb": [[4.249, 6.521, 13.115], [5.202, 3.695, 2.021], [6.472, 2.336, 7.71], [7.242, 8.288, 0.904], [14.107, 6.993, 7.267], [11.712, 0.46, 11.344], [12.71, 13.68, 6.487], [0.734, 4.441, 9.698], [4.345, 6.035, 5.068], [6.695, 0.471, 2.516], [8.631, 11.535, 9.939], [2.891, 10.07, 7.363], [1.236, 1.377, 11.614], [2.376, 12.615, 0.296], [9.427, 6.36, 12.172], [13.61, 3.62, 4.755], [13.846, 0.138, 2.29], [14.026, 11.994, 10.094], [9.619, 3.385, 3.518], [4.175, 10.516, 3.155], [11.079, 13.525, 2.977]], "Se": [[12.801, 6.144, 9.5], [8.983, 8.816, 5.638], [10.416, 8.397, 9.283], [9.847, 2.025, 10.537], [2.228, 2.983, 13.347], [12.747, 9.133, 6.726], [4.759, 8.852, 0.107], [2.456, 11.891, 9.876], [6.382, 3.815, 5.545], [8.965, 2.17, 6.919], [3.227, 0.369, 1.829], [10.461, 8.2, 2.19], [8.018, 13.495, 4.443], [3.651, 13.836, 12.365], [11.433, 1.636, 13.681], [6.649, 9.999, 3.792], [1.675, 6.893, 12.416], [5.893, 2.546, 13.936], [0.925, 11.98, 2.912], [5.946, 12.632, 0.94], [5.328, 7.386, 10.725], [12.721, 6.868, 13.51], [0.788, 4.774, 1.559], [9.724, 8.91, 12.627], [7.364, 13.645, 8.993], [11.035, 13.16, 8.474], [1.434, 1.977, 4.402], [0.02, 13.764, 13.916], [0.213, 11.987, 7.506], [13.9, 2.688, 7.956], [13.603, 9.577, 10.899], [4.352, 12.436, 4.964], [3.793, 5.766, 1.592], [13.585, 3.383, 11.604], [6.896, 3.99, 9.652], [2.947, 2.334, 9.758], [5.725, 7.151, 6.943], [11.136, 5.637, 6.38], [5.33, 10.392, 8.369], [6.536, 11.469, 11.623], [9.121, 2.292, 13.8], [1.094, 8.246, 4.272], [2.555, 4.881, 6.738], [11.772, 11.886, 4.921], [11.551, 1.984, 4.867]]}}, "structure_relaxed_by_dft": {"cubic_cell_side_angstrom": 14.351, "positions_angstrom": {"As": [[3.041, 2.744, 6.167], [2.122, 7.777, 8.701], [8.862, 6.825, 4.402], [8.276, 7.532, 10.083], [6.773, 6.955, 3.039], [1.17, 8.598, 1.863], [13.765, 10.294, 2.384], [9.69, 13.17, 14.322], [6.543, 11.853, 5.432], [3.165, 10.548, 11.657], [9.269, 1.287, 1.977], [12.883, 10.917, 0.119], [11.375, 4.567, 1.669], [7.342, 5.933, 13.822], [10.601, 12.418, 12.182], [7.692, 4.996, 1.814], [13.401, 3.228, 2.127], [12.137, 6.486, 3.06], [7.863, 11.598, 0.318], [10.89, 11.573, 1.458], [1.71, 1.562, 7.904], [11.007, 4.585, 8.476], [3.298, 8.641, 5.023]], "Ge": [[3.95, 1.445, 14.013], [10.771, 8.068, 7.016], [5.324, 9.86, 10.441], [11.76, 8.724, 14.339], [8.599, 5.504, 8.699], [1.655, 8.775, 10.934], [9.319, 0.648, 9.047], [13.991, 6.707, 1.463], [7.655, 5.878, 6.38]], "Sb": [[4.41, 6.705, 12.968], [5.247, 3.883, 2.018], [6.53, 2.396, 7.764], [7.367, 8.328, 0.72], [14.123, 7.013, 7.474], [11.777, 0.462, 11.654], [12.627, 14.035, 6.9], [0.617, 4.526, 9.88], [4.389, 6.124, 5.054], [6.742, 0.549, 2.753], [8.53, 11.787, 10.568], [2.52, 10.073, 7.338], [1.268, 1.399, 11.721], [2.477, 12.783, 0.085], [9.568, 6.42, 12.303], [13.782, 3.723, 4.725], [14.273, 0.046, 2.248], [14.191, 12.144, 10.446], [9.83, 3.455, 3.566], [4.199, 10.516, 3.154], [11.548, 13.637, 3.039]], "Se": [[12.724, 6.119, 9.647], [9.071, 8.937, 5.604], [10.404, 8.523, 9.306], [10.032, 2.127, 10.754], [2.313, 3.015, 13.398], [12.853, 9.195, 6.909], [4.95, 8.981, 14.257], [2.392, 11.968, 9.896], [6.54, 3.872, 5.594], [9.03, 2.039, 7.15], [3.252, 0.372, 1.691], [10.809, 8.269, 2.179], [7.981, 13.624, 4.675], [3.8, 14.059, 12.423], [11.5, 1.679, 13.969], [6.717, 10.206, 3.619], [1.791, 7.065, 12.587], [5.955, 2.663, 14.14], [1.093, 12.052, 2.788], [6.117, 13.124, 0.956], [5.076, 7.421, 10.489], [12.958, 6.811, 13.649], [0.912, 4.73, 1.601], [9.933, 8.952, 12.827], [7.305, 13.998, 9.759], [10.844, 13.212, 8.668], [1.432, 2.064, 4.494], [0.062, 13.915, 14.013], [14.306, 12.31, 7.848], [14.015, 2.845, 8.042], [13.759, 9.653, 11.05], [4.302, 12.54, 4.809], [3.897, 5.927, 1.461], [13.739, 3.356, 11.784], [6.93, 4.085, 9.667], [2.85, 2.486, 9.819], [5.849, 7.362, 6.793], [11.175, 5.727, 6.371], [4.94, 10.514, 8.079], [6.873, 11.132, 12.431], [9.172, 2.274, 14.14], [1.072, 8.216, 4.264], [2.612, 4.995, 6.775], [12.398, 12.23, 5.065], [11.741, 2.078, 4.952]]}}, "run_times": ["melt and quench on a learned NEP in LAMMPS, and an anneal on PET-MAD-S 1.6, 6 runs (98 to 102 atoms): 1,032 to 1,135 s each on 4 vCPUs (AMD EPYC).", "r²SCAN+rVV10 relaxation in VASP, 6 runs (98 to 102 atoms): 494 to 1,409 s each on 16 vCPUs (AMD EPYC, Intel Xeon).", "r²SCAN response to a field in VASP, 4 runs (98 to 102 atoms): 1,172 to 2,869 s each on 16 vCPUs (AMD EPYC, Intel Xeon).", "r²SCAN+rVV10 force constants in VASP, 4 runs (98 to 102 atoms): 433 to 786 s each on 16 vCPUs (AMD EPYC).", "r²SCAN+rVV10 elastic constants in VASP, 6 runs (98 to 102 atoms): 1,049 to 1,872 s each on 16 vCPUs (AMD EPYC).", "HSE06 levels in VASP, 4 runs (98 to 102 atoms): 179 to 285 s each on 16 vCPUs (AMD EPYC, Intel Xeon).", "r²SCAN optical spectrum in VASP, 4 runs (98 to 102 atoms): 582 to 796 s each on 16 vCPUs (AMD EPYC)."]}